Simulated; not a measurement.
{"formula": "B2AsP", "space_group": "P-4m2", "property": "point defect", "of": {"defect": "interstitial P"}, "method": {"name": "HSE06 supercell at one k-point, with the atoms held where r²SCAN left them after a search in PBEsol, and corrected for its size", "program": "VASP 6.6.1, with our DFT code for the band gap and the permittivities, and pydefect 0.10.1 for the correction"}, "notes": ["Charges from +1 to −3 were calculated, in a supercell of 68 atoms whose images lie 9.9 Å apart. There, at one mean-value k-point, away from Γ, VASP relaxed 16 defect structures with PBEsol, and then, with r²SCAN, the best at each charge that the defect held. A relaxation stops, often at its first step in the second functional, once it is predicted to gain under 4 meV more in the first or 8 meV in the second, and that gain is counted. One that runs out of steps may have up to 50 meV left. The size correction (after Kumagai and Oba) uses a static permittivity of 9.1 to 9.2 by axis.", "Each charge's spin was chosen at a k-point that splits degenerate levels, and in PBEsol unless another came close there, so a higher one may be the true one. Only its likeliest places were calculated, so a lower one may have been missed. Only the nearest neighbours are listed, so longer bonds may be left out.", "The remaining notes are on the crystal's structure and ground state.", "The gap in r²SCAN is typically 20 to 30% too narrow, by our tests."], "caution": "Some of these results are doubtful; see the notes after them.", "values": {"host_band_gap_eV": 1.8, "stable_charges": null, "transition_levels": [{"charges": "0/-1", "above_valence_band_eV": 0.89, "below_conduction_band_eV": 0.91}]}, "structure": {"cell": {"a": 3.293, "c": 4.661}, "sites": [["B", "2g", 0, 0.5, 0.2624], ["As", "1a", 0, 0, 0], ["P", "1c", 0.5, 0.5, 0.5]], "relaxed_in": "r²SCAN", "starting_structure": "a calculated one from the Alexandria database"}, "ground_state": {"method": "r²SCAN", "program": "our DFT code", "energy_above_hull_meV_per_atom": 29, "magnetic_order": "none"}, "notes_on_the_results": {"notes": ["VASP then ran HSE06 on four of the defect's structures and on the perfect cell, with the atoms held. Those are the states that were stable in r²SCAN or might become so, and the hybrid hasn't tested any other charge. The valence-band top is the perfect cell's highest level, moved by r²SCAN's step from its k-point to the true top, and the gap of 1.8 eV is HSE06's by our DFT code.", "The study in r²SCAN has these doubts. A separate search, for the crystal's doping limits, found this defect lower, with a formation energy at the valence-band top of 6.90 eV at a charge of +1. So which charges are stable isn't settled, nor is any level or energy that this undercuts. The hybrid ran only on its structures, so a level beside a charge of +1 isn't settled here either.", "As the Fermi level rises through the gap, the defect's charge seems to go from 0 to −1. (0/−1) lies 0.89 eV above the valence-band top and 0.91 eV below the conduction-band bottom. No positive state was found to be stable in the gap (though the crossing (+1/0) lies only 0.25 eV inside the valence band).", "Counting from the valence-band top, the study from r²SCAN's energies, in the same gap, has (0/−1) at 0.96 eV. Not all of that study's levels are settled.", "At a charge of −1, it has 2 B at 1.87 to 1.90 Å and 1 P at 1.97 Å, and one P atom has moved 1.0 Å away from it. At a charge of 0, with one unpaired electron and 52% of the atoms' spin on two P, it has 2 B at 1.86 to 1.92 Å and 1 P at 1.97 Å, and one P atom has moved 1.0 Å away from it."], "on_the_method": {"known_error": "This sort of defect wasn't checked systematically, but donors' levels deeper than 0.1 eV were 0.3 eV from measured ones on average, and anion vacancies' 0.5 eV."}}, "run_times": {"this_property": ["Our DFT code, r²SCAN single point (4 atoms, 245 k-points): 5 s on 4 vCPUs (Intel Xeon).", "Our DFT code, HSE06 single point with band energies (4 atoms, 256 k-points, bands at 3 k-points): 16 s on 16 vCPUs (Intel Xeon).", "Our DFT code, r²SCAN single point with band energies (4 atoms, 567 k-points, bands at 4 k-points): 7 s on 4 vCPUs (Intel Xeon).", "Our DFT code, r²SCAN DFPT Γ-point phonons, permittivity and Born charges with their ground state (4 atoms, 490 k-points, 1,690-point k-mesh for the density and further k-points of its own for the field's response): 53 s on 4 vCPUs (AMD EPYC).", "pydefect, finite-size charge corrections, 21 runs: 2 to 4 s each on 4 vCPUs (AMD EPYC), summing to 58 s.", "Its runs, timed or not, include those on the perfect crystal, and the semilocal search for the defect's structures."]}}